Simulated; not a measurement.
{"formula": "Li2BaMg(PO4)2", "space_group": "P-3", "property": "refractive index and optical absorption", "method": {"name": "r²SCAN by independent particles, moved to HSE06's gap, without excitons, local fields, phonons or spin–orbit coupling", "program": "dft", "known_error": "In our tests on 54 crystals with direct gaps over 1.2 eV, it missed the refractive index measured below the gap by 3% on average, while Abbe numbers were about a quarter too high, and absorption near the edge was often only half the measured."}, "notes": ["The onsets share the error of HSE06's gap. In our tests on 19 crystals other than halides to which it gave over 6 eV, HSE06 missed the measured gap, mostly an edge of absorption, by 0.65 eV on average, and was usually too narrow.", "The remaining notes are on the crystal's structure and ground state.", "The gap in r²SCAN is typically 20 to 30% too narrow, by our tests."], "values": {"refractive_index_at_long_wavelengths": 1.67, "electronic_permittivity": 2.78, "refractive_index_at_589_nm": 1.68, "birefringence_at_long_wavelengths": 0.001, "birefringence_at_589_nm": 0.001, "abbe_number": 78, "onset_of_direct_absorption_at_1_per_μm_eV": 8.21, "onset_above_band_gap_eV": 0.33, "onset_of_direct_absorption_at_10_per_μm_eV": 8.56, "direct_absorption_at_589_nm_per_μm": 0, "efficiency_of_an_ideal_solar_cell_0.5_μm_thick_by_direct_absorption_percent": 0.0}, "structure": {"cell": {"a": 5.04, "c": 7.069}, "sites": [["Li", "2d", "1/3", "2/3", 0.2608], ["Ba", "1a", 0, 0, 0], ["Mg", "1b", 0, 0, 0.5], ["P", "2d", "1/3", "2/3", 0.7495], ["O", "2d", "1/3", "2/3", 0.9671], ["O", "6g", 0.0615, 0.3599, 0.6795]], "relaxed_in": "r²SCAN", "starting_structure": "a calculated one from the Materials Project"}, "ground_state": {"method": "r²SCAN", "program": "dft", "energy_above_hull_meV_per_atom": 0, "magnetic_order": "none"}, "notes_on_the_results": {"notes": ["Every transition is moved up by 1.08 eV, which makes the least direct gap 7.94 eV, as in HSE06. The band gap in HSE06 is 7.88 eV, and without phonons nothing is absorbed between the two.", "The transition across r²SCAN's least direct gap, at Γ, is weak: its Kane energy 2|p|²/m is 0.37 eV, as a mean over polarisations (0.55 across c and 0.00 along c). That is summed over the 2 transitions within about 0.03 eV of the lowest. The first transition at that point whose mean Kane energy is 1 eV or more lies 0.73 eV higher.", "The polarisations' onsets lie close together: their spread, from where one reaches 1 per μm to where all do, is 0.07 eV.", "Up to 15 eV, the mean ε₂, smoothed, has peaks of 2.9 at 10.4 eV, 4.1 at 11.5 eV and 3.3 at 13.6 eV."]}, "run_times": {"this_property": ["HSE06 single point with band energies (14 atoms, 36 k-points, bands at 3 k-points): 13 s on 16 vCPUs (AMD EPYC).", "r²SCAN single point with independent-particle optics, 2 runs (14 atoms, 150 k-points): 12 s (1 k-point for the optics, 34 empty bands) and 11 min (47 empty bands) on 4 vCPUs (AMD EPYC).", "Together these used 47 vCPU-minutes."]}}